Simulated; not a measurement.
{"material": "amorphous Si₇₃H₂₇ at 2.090 g/cm³", "nominal_atomic_percent": {"H": 27.0, "Si": 73.0}, "how_its_cells_were_made": "Learned potentials (NEPs) cooled 6 melts of about 126 atoms (starting temperature 2000 to 2200 K) at 4.4 to 75 K/ps, at the stated density. Of several coolings of each, the amorphous one of lowest energy was annealed by the learned potential PET-MAD. The amorphous ones were 6 from NEP89. VASP, in r²SCAN+rVV10 without spin, then relaxed each glass's atoms at 0 K. Springs hindered gas molecules from forming while it was hot. The density is an input. So fast a quench leaves far more dangling bonds than a real film has, and the composition may really crystallise or unmix.", "cell": "Number 2 of 6. One cell's values scatter about the glass's.", "atoms_in_the_cell": {"H": 34, "Si": 92}, "structure": {"method": "A learned potential's quench, last relaxed in r²SCAN+rVV10 by our DFT code.", "cubic_cell_side_angstrom": 12.765, "positions_angstrom": {"H": [[12.05, 2.71, 5.93], [5.47, 5.72, 4.37], [7.05, 2.34, 5.58], [5.02, 2.01, 2.22], [9.31, 2.55, 4.89], [11.33, 1.42, 1.35], [9.28, 1.47, 9.08], [11.03, 4.13, 3.51], [7.27, 4.73, 5.7], [10.56, 5.0, 5.72], [8.82, 2.52, 7.0], [11.76, 1.35, 7.9], [6.97, 1.56, 3.45], [12.44, 4.75, 7.36], [8.49, 4.89, 3.54], [4.47, 1.18, 4.88], [0.47, 7.51, 8.92], [6.19, 3.67, 3.78], [8.11, 0.01, 10.71], [9.79, 2.3, 2.58], [8.87, 4.97, 7.39], [9.9, 3.71, 10.48], [7.86, 8.82, 4.33], [6.17, 2.74, 8.55], [7.09, 2.54, 1.72], [8.68, 1.68, 12.34], [12.49, 2.5, 9.86], [6.43, 1.64, 10.76], [10.89, 1.22, 10.56], [12.73, 5.99, 10.36], [0.43, 2.29, 12.06], [10.33, 3.45, 1.17], [4.22, 7.16, 6.27], [4.03, 4.75, 3.58]], "Si": [[5.11, 1.83, 7.98], [12.27, 1.75, 4.81], [11.79, 0.01, 1.28], [9.82, 4.98, 11.27], [0.51, 9.65, 10.61], [10.5, 7.22, 3.45], [7.13, 9.27, 9.26], [3.45, 11.97, 2.89], [11.82, 11.49, 3.26], [8.81, 5.91, 2.49], [11.19, 12.53, 10.62], [9.78, 10.32, 3.15], [9.33, 4.45, 0.7], [4.22, 10.54, 7.46], [8.63, 6.21, 8.18], [7.88, 5.89, 10.32], [6.78, 0.09, 3.24], [3.77, 1.2, 9.86], [0.19, 1.97, 8.54], [2.73, 1.47, 0.42], [0.89, 3.9, 7.54], [4.77, 12.06, 10.96], [5.07, 6.27, 11.65], [5.38, 10.18, 5.39], [10.67, 11.21, 8.78], [0.67, 11.99, 10.74], [3.57, 8.29, 3.37], [3.14, 0.48, 4.84], [1.09, 12.63, 0.16], [5.9, 11.23, 8.99], [8.3, 0.25, 12.18], [4.62, 0.73, 1.56], [10.09, 1.74, 3.92], [9.65, 9.53, 12.14], [11.35, 5.23, 4.48], [11.63, 8.35, 6.9], [2.04, 4.66, 11.29], [12.63, 3.68, 11.77], [1.69, 2.17, 4.14], [8.85, 1.21, 7.69], [11.7, 8.39, 12.16], [12.07, 8.0, 1.79], [8.88, 10.8, 5.59], [5.94, 2.84, 11.51], [10.42, 7.54, 8.73], [12.17, 12.29, 5.45], [11.4, 6.59, 10.66], [2.19, 3.87, 5.6], [6.15, 12.43, 0.14], [8.97, 12.44, 3.77], [5.84, 10.24, 0.89], [2.71, 12.24, 6.96], [1.81, 0.37, 8.96], [10.21, 12.28, 6.78], [1.67, 9.14, 4.71], [6.74, 7.81, 11.1], [2.69, 8.79, 10.9], [2.85, 6.76, 12.05], [4.85, 7.14, 7.64], [10.19, 8.93, 5.12], [1.03, 10.84, 6.36], [4.49, 4.98, 8.35], [3.57, 2.82, 11.53], [0.56, 9.77, 2.7], [9.4, 9.47, 9.72], [6.88, 7.04, 1.95], [7.08, 7.75, 7.47], [4.41, 3.58, 6.5], [10.21, 11.76, 12.6], [7.53, 8.71, 0.34], [2.25, 5.11, 8.98], [12.61, 10.0, 8.26], [6.81, 8.4, 5.31], [5.89, 4.69, 10.16], [0.56, 4.31, 1.07], [0.87, 5.56, 4.57], [0.77, 7.39, 5.96], [6.38, 3.62, 5.25], [3.79, 10.29, 12.36], [3.79, 4.77, 2.11], [5.74, 5.28, 0.91], [7.18, 3.5, 0.59], [1.68, 7.21, 8.1], [2.81, 6.86, 1.64], [6.73, 0.17, 7.55], [2.19, 3.01, 2.02], [0.71, 6.24, 2.29], [2.12, 10.9, 1.29], [3.4, 8.67, 8.65], [5.54, 7.13, 3.92], [6.82, 11.96, 5.42], [4.86, 10.2, 3.08]]}}, "density": {"method": "It's an input.", "g_per_cm3": 2.09}, "pressure": {"method": "The static pressure at that density, in r²SCAN+rVV10 by our DFT code.", "known_error": "It was within 1.5 GPa of VASP's in 19 films. It depends on the quench, and isn't a prediction of a deposited film's stress.", "gpa": 1.9}, "thermal_conductivity": {"method": "Calculated by the harmonic theory of Allen and Feldman, in r²SCAN+rVV10 without spin, by our plane-wave PAW DFT code. That relaxed the cell's atoms again at its volume, to 0.003 eV/Å, and found its force constants by perturbation theory, at 500 eV and the k-point (¼, ¼, ¼). They were interpolated to 4×4×4 wavevectors, with the long-ranged forces of the Born charges. A mode's diffusivity sums its couplings to the others by the heat flux, and we gave that sum's delta function a Gaussian's standard deviation of 1.1 meV, which is four spacings of the lower half of the modes. The modes have Bose–Einstein statistics, and the structure is frozen at every temperature. Anharmonicity, the long free paths of sound waves, any electrons' heat and a film's interfaces are left out.", "known_error": "It failed its check, and can read far too low. For 17 films of silicon nitride, silicon and carbon at room temperature, it gave a median 0.7 of the measured value, and 0.4 to 1.0 for eight in ten. It told them apart no better than one constant does. Hydrogenated silicon came out at a third of the measured value, and a bulk diamond-like carbon at under a tenth. Three carbon films read 0.8 to 1.5 at room temperature, and 0.4 to 0.9 at 100 K.", "at_300_k_w_per_m_k": 0.556, "along_x_y_and_z_at_300_k_w_per_m_k": [0.535, 0.471, 0.662], "by_temperature_w_per_m_k": {"100 K": 0.347, "150 K": 0.443, "200 K": 0.499, "250 K": 0.534, "300 K": 0.556, "400 K": 0.581, "500 K": 0.594, "600 K": 0.601}}, "dielectric_response": {"method": "Perturbation theory in r²SCAN+rVV10 by our DFT code, on a shifted 2×2×2 mesh, with the ions' part from the harmonic modes at Γ. One soft mode can dominate that part in a cell.", "known_error": "These weren't checked against measurements, and defect levels in a quenched cell's gap can inflate them. In 16 cells the electronic constant was a median 7% above that of a method in VASP, and the static one 11%.", "electronic_dielectric_constant": 12.6, "static_dielectric_constant": 14.0, "mean_born_charges_e": {"H": -0.62, "Si": 0.23}}, "run_times": ["r²SCAN+rVV10 relaxation, perturbation theory with a field and Allen–Feldman sums in our DFT code (126 atoms): 2,210 s on 16 vCPUs (AMD EPYC)."]}